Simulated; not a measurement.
{"formula": "MgIrCuZn", "space_group": "F-43m", "property": "relaxed structure and formation energy", "method": {"name": "r²SCAN", "program": "our DFT code", "known_error": "On alloys and other crystals with few anions or none in our tests, it missed measured formation enthalpies by 0.05 eV per atom and volumes by 1.5% on average. Its competing phases and elements may have used any of our builds. Put on one zero, their energies agreed within 0.13 meV per atom in nine of ten, but about one magnetic run in fifty ended in another state."}, "notes": ["A learned potential took the relaxation's first steps, and DFT finished it. No distortion of lower symmetry was looked for, except any that an order of spins or orbitals brings, so the crystal may be unstable against one.", "The values with spin–orbit coupling rest on a further run, with no atom moved. All the others leave it out. In our tests on six compounds, our DFT code and VASP differed by 0.01 eV per atom on average in the coupling's effect on the formation energy.", "The hull is built from a list of measured and predicted phases of these elements, in the same method. Most of those were relaxed by a learned potential and then loosely by DFT, which in a few left the potential's cell as it was.", "In our tests the cohesive energies of 22 transition metals missed by 0.4 eV per atom on average, and a compound carries its elements' errors in proportion.", "The states at the Fermi level are averaged over about 0.1 eV.", "The formation energy is relative to hcp Mg, fcc Ir, fcc Cu and hcp Zn.", "Our list of phases has no other structure of this formula, so none was compared."], "caution": "Some of these results are doubtful; see the notes after them.", "structure": {"cell": {"a": 6.05}, "sites": [["Mg", "4a", 0, 0, 0], ["Ir", "4c", 0.25, 0.25, 0.25], ["Cu", "4d", 0.75, 0.75, 0.75], ["Zn", "4b", 0.5, 0.5, 0.5]], "relaxed_in": "r²SCAN", "before_relaxation": {"source": "a calculated one from the Open Quantum Materials Database", "space_group": "F-43m", "cell": {"a": 6.109}, "sites": [["Mg", "4a", 0, 0, 0], ["Ir", "4c", 0.25, 0.25, 0.25], ["Cu", "4d", 0.75, 0.75, 0.75], ["Zn", "4b", 0.5, 0.5, 0.5]]}}, "values": {"formation_energy_eV_per_atom": -0.219, "energy_above_hull_meV_per_atom": 69, "cohesive_energy_eV_per_atom": 3.77, "band_gap_eV": 0.0, "states_at_fermi_level_per_eV_per_atom": 0.32, "unenhanced_sommerfeld_coefficient_mJ_per_K2_per_mol_of_atoms": 0.76, "density_g_per_cm3": 10.36, "volume_Å3_per_atom": 13.84, "magnetic_order": "none", "formation_energy_with_spin_orbit_eV_per_atom": -0.203, "band_gap_with_spin_orbit_eV": 0.0, "states_at_fermi_level_with_spin_orbit_per_eV_per_atom": 0.34, "dimensions_of_bonding": 3, "is_polar": false, "nearest_neighbours_Å": {"Ir–Zn": 2.62, "Mg–Cu": 2.62, "Mg–Ir": 2.62}, "neighbours": {"Mg": "4 Ir at 2.62 Å, 4 Cu at 2.62 Å and 6 Zn at 3.02 Å", "Ir": "4 Mg at 2.62 Å, 4 Zn at 2.62 Å and 6 Cu at 3.02 Å", "Cu": "4 Mg at 2.62 Å, 4 Zn at 2.62 Å and 6 Ir at 3.02 Å", "Zn": "4 Ir at 2.62 Å, 4 Cu at 2.62 Å and 6 Mg at 3.02 Å"}, "lowest_mixture_of_other_formulas": [{"formula": "MgIrZn", "space_group": "Imma", "share_of_atoms": 0.75, "formation_energy_eV_per_atom": -0.384, "structure_is_by_analogy": true}, {"formula": "Cu", "share_of_atoms": 0.25}], "energy_above_that_mixture_meV_per_atom": 69}, "notes_on_the_results": {"notes": ["In a separate calculation of its elastic constants at 0 K, a strain lowered the structure's energy, so it came out mechanically unstable. These values are for it undistorted.", "No lower state came from starting with parallel or opposed spins."]}, "run_times": {"relaxation_and_ground_state": ["The learned potential PET-MAD, first guess at the structure, which DFT may not use (4 atoms): 13 s on 4 vCPUs (Intel Xeon).", "Our DFT code, r²SCAN single point, 7 runs: from 4 s (4 atoms, 6×6×6 k-mesh, spin-polarised) to 13 s (8 atoms, 256 k-points, spin-polarised, light settings) on 4 vCPUs (AMD EPYC), summing to 51 s.", "Our DFT code, r²SCAN relaxation, 2 runs (4 atoms, 4 steps): 6 s (9×9×9 k-mesh) and 13 s (16×16×16 k-mesh) on 4 vCPUs (AMD EPYC).", "Our DFT code, r²SCAN single point with band energies (4 atoms, 9×9×9 k-mesh, bands at 132 k-points): 8 s on 4 vCPUs (AMD EPYC).", "Our DFT code, r²SCAN single point with density of states (4 atoms, 14×14×14 k-mesh): 11 s on 4 vCPUs (AMD EPYC).", "Our DFT code, r²SCAN+SOC single point with density of states (4 atoms, 14×14×14 k-mesh): 19 s on 16 vCPUs (Intel Xeon).", "Together these used 12 vCPU-minutes."]}}